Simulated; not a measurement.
{"reaction": "V(SiH3)Cl3 → VCl3 + SiH3", "what": "Loss of SiH3 from trichloro(silyl)vanadium as a radical, in the gas", "ligands": {"SiH3": "silyl"}, "about": "Each species is calculated as one uncharged molecule in vacuum, in its lowest form found, whatever its form in a real solid, liquid or vapour. Molecules are chosen to fill series, and some have never been made.", "series": ["Loss of SiH3 from M(SiH3)Cl3 as a radical, in the gas", "Loss of X from VCl3X as a radical, in the gas"], "method": {"program": "The DFT code, in Gaussian basis sets, with all electrons and scalar relativity (X2C).", "structures": "Shapes, conformers and spins were searched with the learned potential OrbMol-v2. The lowest few of each spin were then relaxed in PBE0-D3(BJ), which also gave the harmonic vibrations. That used x2c-TZVPPall on C and H, and the energies' basis on other atoms.", "energies": "Single points on those structures, each with a search for lower electronic states, in x2c-TZVPPall (quadruple zeta from K on) with added diffuse functions, and with no counterpoise correction. Open shells are unrestricted, and so is a singlet where that lowers it. Each species has the spin that is lowest in ωB97M-V, which is the main method. ωB97M(2) is a double hybrid. Its second-order term can fail badly for a partly filled d shell, above all in the first row.", "CCSD(T)": "On restricted Hartree–Fock orbitals, in x2c-TZVPPall, plus MP2's change on going to x2c-QZVPPall with added diffuse functions. Hf to Hg instead have cc-pwCVTZ-PP and cc-pwCVQZ-PP, with core potentials. The valence is correlated, with any shells just under it, and the rest is frozen. It isn't extrapolated to a complete basis. Where CCSD(T)'s reference wasn't Hartree–Fock's lowest determinant, both runs of MP2 kept that reference, by maximum overlap. ", "thermal_terms": "An ideal gas at 1 bar, of rigid rotors with PBE0-D3(BJ)'s unscaled harmonic vibrations. The entropy of modes under about 100 cm⁻¹ is damped by Grimme's formula. Only one conformer counts, so entropies and free energies of floppy molecules are rough. All the methods share these terms, and the spin–orbit shift.", "charges_and_bond_orders": "Intrinsic charges and spin populations come from the DFT code's own form of intrinsic atomic orbitals, and bond orders are Wiberg–Mayer indices in similar orbitals.", "spin_orbit_coupling": "Only degenerate radicals' first-order lowering is counted, from their PBE0 orbitals, or for a free atom from the DFT code's built-in PBE atom."}, "check_against_measurements": "This reaction counts as unchecked, as the check had too few cases like it. On 30 measured transition metals' bond enthalpies (nearly all to F, Cl or methyl, and none of them to Zr or Hf), ωB97M-V is off by a mean of 18 kJ/mol (4.8%), and passes the marks that were set beforehand.", "check_of_the_search": "Of 139 random reactions that were searched again, with 2.5 times the effort and other random starts, 0 of 263 species and 2 of 32 saddles came out over 4 kJ/mol lower. The largest fall in a barrier was 41 kJ/mol (13%). The reaction enthalpies moved by a mean of 0.1 kJ/mol (0.04%). That leaves out 1 whose repeat hadn't ended.", "doubts": ["Some of these results are doubtful; see the notes after them."], "products_less_reactants": {"enthalpy_at_298_K_kJ_per_mol": {"ωB97M-V": 132.5, "PBE0-D3(BJ)": 131.8, "r²SCAN-D4": 149.0, "ωB97M(2)": 158.0, "CCSD(T)": 150.5}, "agreement": "The 5 values agree on its sign. They span 26 kJ/mol, or 20% of ωB97M-V's.", "its_parts_kJ_per_mol": {"ωB97M-V electronic energy": 140.6, "spin–orbit shift": -1.0, "PBE0-D3(BJ) zero-point energy": -9.6, "heating to 298 K": 2.4}, "PBE0-D3(BJ)_entropy_at_298_K_J_per_mol_K": 160, "ωB97M-V_Gibbs_energy_at_1_bar_kJ_per_mol": {"298 K": 85, "500 K": 52, "700 K": 19}, "D3(BJ)_dispersion's_part_of_PBE0's_value_kJ_per_mol": 12.6}, "the_broken_bond_in_PBE0-D3(BJ)": {"ligand": "SiH3", "distances_Å": {"V–Si": 2.475}, "bond_order": 0.89, "relaxed_force_constant_N_per_m": 121, "ligand's_intrinsic_charge_e": -0.02, "ligand's_Bader_charge_e": 0.08, "electronic_energy_to_part_the_unrelaxed_fragments_kJ_per_mol": 144, "their_relaxation_afterwards_kJ_per_mol": {"the rest": -4, "the ligand": 0}}, "ceilings_on_the_rate": {"method": "A rough ceiling, as no path was searched: the equilibrium constant, times the rate at which the two products would rejoin if every collision of hard spheres 5 Å across did so, and at most kT/h. A barrier to rejoining, a change of spin or the need to line up makes the real rate lower, perhaps by powers of ten. It's the forward rate alone, in the high-pressure limit, so a small molecule at a reactor's pressure can be far slower, and a surface far faster. The rates aren't checked against measurements, and an error of 10 kJ/mol changes one 8-fold at 300 °C. The methods share their entropies, whose error can be tenfold too, and isn't in the spread.", "200 °C": {"log10_of_the_rate_per_s": {"ωB97M-V": 3.7, "PBE0-D3(BJ)": 3.8, "r²SCAN-D4": 1.9, "ωB97M(2)": 0.9, "CCSD(T)": 1.7}, "spread_across_methods_in_powers_of_ten": 2.9, "in_ωB97M-V": {"set_by": "the products' parting", "ΔH_kJ_per_mol": 131, "log10_of_the_prefactor_of_exp(−ΔH/RT)_per_s": 18.1}}, "300 °C": {"log10_of_the_rate_per_s": {"ωB97M-V": 6.2, "PBE0-D3(BJ)": 6.3, "r²SCAN-D4": 4.7, "ωB97M(2)": 3.9, "CCSD(T)": 4.6}, "spread_across_methods_in_powers_of_ten": 2.4, "in_ωB97M-V": {"set_by": "the products' parting", "ΔH_kJ_per_mol": 129, "log10_of_the_prefactor_of_exp(−ΔH/RT)_per_s": 18.0}}, "400 °C": {"log10_of_the_rate_per_s": {"ωB97M-V": 8.0, "PBE0-D3(BJ)": 8.0, "r²SCAN-D4": 6.7, "ωB97M(2)": 6.0, "CCSD(T)": 6.6}, "spread_across_methods_in_powers_of_ten": 2.0, "in_ωB97M-V": {"set_by": "the products' parting", "ΔH_kJ_per_mol": 128, "log10_of_the_prefactor_of_exp(−ΔH/RT)_per_s": 17.9}}}, "species": [{"species": "V(SiH3)Cl3", "name": "trichloro(silyl)vanadium", "formula": "H3Cl3SiV", "spin": "doublet", "⟨S²⟩_in_ωB97M-V": 0.775, "starts_relaxed": {"by the learned potential": 16, "by DFT, until clearly higher": 5}, "in_PBE0-D3(BJ)": {"bonds_to_the_centre": [{"ligand": "SiH3", "count": 1, "distances_Å": {"V–Si": 2.475}, "bond_order": 0.89, "relaxed_force_constant_N_per_m": 121, "ligand's_intrinsic_charge_e": -0.02}, {"ligand": "Cl", "count": 2, "distances_Å": {"V–Cl": 2.138}, "bond_order": 0.97, "relaxed_force_constant_N_per_m": 217, "ligand's_intrinsic_charge_e": -0.35}, {"ligand": "Cl", "count": 1, "distances_Å": {"V–Cl": 2.119}, "bond_order": 1.01, "relaxed_force_constant_N_per_m": 276, "ligand's_intrinsic_charge_e": -0.31}], "angles_degrees": {"Cl–V–Cl": [112, 122], "Cl–V–Si": [95, 97]}, "centre's_charge_e": {"intrinsic": 1.03, "Bader": 1.49}, "centre's_intrinsic_spin_population": 1.15, "dipole_moment_D": 0.78, "highest_filled_level_eV": -7.75, "orbital_gap_eV": 3.77, "zero_point_energy_kJ_per_mol": 74.7, "entropy_at_298_K_J_per_mol_K": 399, "strongest_harmonic_infrared_bands_[cm⁻¹,km/mol]": [[394, 175], [480, 82], [532, 106], [825, 363], [2232, 121]], "atoms_Å": "V 0.000 0.000 0.000; Si -0.058 0.920 2.297; H 1.328 1.009 2.824; H -0.667 2.272 2.221; H -0.881 0.033 3.159; Cl 1.117 1.585 -0.900; Cl 0.895 -1.836 0.562; Cl -2.091 0.172 -0.412"}}, {"species": "VCl3", "name": "vanadium trichloride", "formula": "Cl3V", "spin": "triplet", "⟨S²⟩_in_ωB97M-V": 2.016, "spins_tried": ["singlet", "triplet"], "electronic_energies_of_other_low_spins_over_this_one_kJ_per_mol": {"broken-symmetry singlet (a mixture of spins, with ⟨S²⟩ = 0.93 in ωB97M-V)": {"ωB97M-V": 37.4, "PBE0-D3(BJ)": 37.2, "r²SCAN-D4": 33.5, "ωB97M(2)": 37.1}}, "starts_relaxed": {"by the learned potential": 22, "by DFT, until clearly higher": 10}, "in_PBE0-D3(BJ)": {"bonds_to_the_centre": [{"ligand": "Cl", "count": 1, "distances_Å": {"V–Cl": 2.143}, "bond_order": 0.99, "relaxed_force_constant_N_per_m": 260, "ligand's_intrinsic_charge_e": -0.38}, {"ligand": "Cl", "count": 2, "distances_Å": {"V–Cl": 2.154}, "bond_order": 0.94, "relaxed_force_constant_N_per_m": 244, "ligand's_intrinsic_charge_e": -0.4}], "angles_degrees": {"Cl–V–Cl": [114, 123]}, "centre's_charge_e": {"intrinsic": 1.19, "Bader": 1.69}, "centre's_intrinsic_spin_population": 2.1, "dipole_moment_D": 0.61, "highest_filled_level_eV": -7.94, "orbital_gap_eV": 3.92, "zero_point_energy_kJ_per_mol": 9.8, "entropy_at_298_K_J_per_mol_K": 342, "strongest_harmonic_infrared_bands_[cm⁻¹,km/mol]": [[457, 253], [515, 155]], "atoms_Å": "V 0.000 0.000 0.000; Cl -0.416 1.037 -1.829; Cl -1.446 -0.212 1.583; Cl 1.902 -0.922 0.418"}}, {"species": "SiH3", "name": "silyl radical", "formula": "H3Si", "smiles": "[SiH3]", "spin": "doublet", "⟨S²⟩_in_ωB97M-V": 0.751}], "notes_on_the_results": {"doubts": ["The DFT code warned of VCl3 in CCSD(T) (reference not lowest), so that method's value is less sure."]}, "run_times": ["search over shapes, conformers and spins, with the learned potential OrbMol-v2, 3 runs (4 to 8 atoms): 11 to 26 s each on 4 vCPUs (AMD EPYC).", "PBE0-D3(BJ) relaxations and vibrations, in the DFT code, 3 runs (4 to 8 atoms): 9 to 1,902 s each on 4 vCPUs (AMD EPYC).", "single points in four functionals, with PBE0's charges and bond orders, in the DFT code, 4 runs (4 to 8 atoms): 11 to 286 s each on 4 vCPUs (AMD EPYC).", "CCSD(T) in a triple-zeta basis, and MP2 in a quadruple-zeta one, in the DFT code (8 atoms): 542 s on 16 vCPUs (AMD EPYC).", "CCSD(T) in a triple-zeta basis, and MP2 in a quadruple-zeta one, in the DFT code, 2 runs (4 atoms): 138 to 175 s each on 8 vCPUs (AMD EPYC).", "CCSD(T) in a triple-zeta basis, and MP2 in a quadruple-zeta one, in the DFT code (4 atoms): 4 s on 4 vCPUs (AMD EPYC).", "PBE0-D3(BJ) single points of the two unrelaxed fragments, in the DFT code (4 atoms): 18 s on 4 vCPUs (AMD EPYC)."]}